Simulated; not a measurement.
{"series": "Zn through openings in graphene", "what_changes": "the opening", "about": "These values are gathered from the members' own records, and the series may have further members that aren't given here. A pair of members is compared in the methods that have both. The methods disagree on it if two put it in opposite orders, each by more than any stated margin, and it's otherwise too close to tell if one is within that margin. Signs are counted likewise. A percentage is null where the mean size is within the margin. Agreement between methods doesn't show that they're right.", "quantities": [{"quantity": "the barrier for one neutral atom to pass through, from where it lands on the upper face (0 where it falls into the opening; a low one can hide a deep trap, as it leaves out the energy to get away), in eV", "methods_and_checks": ["Plane-wave PAW DFT in our DFT code, on a neutral, free-standing sheet. r²SCAN+rVV10 (in TaS₂ and NbS₂, rev-vdW-DF2) relaxed the minima and paths, which the learned potential PET-MAD-S 1.6 proposed, and the other functionals are single points at its structures. The barriers are unchecked, as we found no measured one for a metal's passage through a known opening. Against related measurements, mostly on supported sheets or bulk crystals, r²SCAN+rVV10 missed two of our marks. Taking a top under the free atom's energy plus 0.3 eV as passable, it gave 4 of 5 reported outcomes (3 of them inferred with DFT's help), but not the only one that was blocked, Au at bilayer silica. For K on graphene it gave a binding 46% (0.46 eV) stronger, and a height just over 7% lower, than those on graphite, against marks of 25% and 7%. It met our marks on 6 bond lengths in graphene's holes (1.2% off on average; 4 are EXAFS fits of N-doped carbon powders) and on adatoms' sites and magnetism (5 of 6 right, but not Co's site). The search can miss a lower path or minimum. A second one, with other random starts and twice the effort, moved 5 of 58 random cases' barriers by over 0.1 eV: one down by 0.4 eV (53%), and four up by 8 to 14%. Another learned potential led DFT to a barrier over 0.1 eV lower in 2 of 27 (by 4 to 5%), and to such a deeper minimum in 1 of 28 (by 7% of its binding). Cells about twice as large moved 10 barriers by 0.05 eV on average (1.5% of their mean, but 45% of the smallest), and their binding energies by up to 7%, though the cases that depend most on the k-mesh weren't among them. In 4 cases VASP, on the same structures, differed by up to 0.02 eV in the barrier (at most 8%) and up to 0.13 eV in the binding energy (29% of that one)."], "members": [{"member": "a 21.8° tilt boundary of pentagons and heptagons", "r²SCAN+rVV10": 6.96, "HSE06+rVV10": 7.8, "rev-vdW-DF2": 7.17, "RPBE": 7.16}, {"member": "a Stone–Wales defect", "r²SCAN+rVV10": 5.7, "HSE06+rVV10": 6.11, "rev-vdW-DF2": 5.96, "RPBE": 6.26}, {"member": "no defect", "r²SCAN+rVV10": 10.41, "HSE06+rVV10": 11.11, "rev-vdW-DF2": 10.36, "RPBE": 10.25}, {"member": "a single C vacancy", "r²SCAN+rVV10": 1.63, "HSE06+rVV10": 1.68, "rev-vdW-DF2": 1.83, "RPBE": 1.99}, {"member": "a single C vacancy whose 3 rim atoms are replaced by N", "note": "In r²SCAN+rVV10 the opening holds the atom 2.0 eV more tightly than the perfect sheet does, so getting away costs more than passing.", "r²SCAN+rVV10": 1.19, "HSE06+rVV10": 1.11, "rev-vdW-DF2": 1.31, "RPBE": 1.61}, {"member": "a divacancy", "note": "A trap lies on the path, out of which the atom has to climb about 3.3 eV in r²SCAN+rVV10, more than the barrier from above.", "r²SCAN+rVV10": 0.24, "HSE06+rVV10": 0.48, "rev-vdW-DF2": 0.68, "RPBE": 0.91}, {"member": "a divacancy rebuilt as three pentagons and three heptagons", "r²SCAN+rVV10": 4.66, "HSE06+rVV10": 5.22, "rev-vdW-DF2": 5.29, "RPBE": 5.69}, {"member": "a divacancy whose 4 rim atoms are replaced by N", "note": "From above the atom relaxes as far as it does from below, so no barrier was found on the way in. What holds it back is the depth of its minimum. In r²SCAN+rVV10 the opening holds the atom 4.0 eV more tightly than the perfect sheet does, so getting away costs more than passing.", "r²SCAN+rVV10": 0.0}, {"member": "a divacancy whose 4 rim atoms are replaced by N and O in turn", "note": "A trap lies on the path, out of which the atom has to climb about 0.5 eV in r²SCAN+rVV10, more than the barrier from above. A negative barrier means that those single points put the top's structure under the landing's, so that they show no barrier at that structure. In r²SCAN+rVV10 the opening holds the atom 1.1 eV more tightly than the perfect sheet does, so getting away costs more than passing.", "r²SCAN+rVV10": -0.02, "HSE06+rVV10": 0.0, "rev-vdW-DF2": -0.03, "RPBE": 0.0}, {"member": "a divacancy whose 4 rim atoms are replaced by O", "r²SCAN+rVV10": 2.53, "HSE06+rVV10": 2.63, "rev-vdW-DF2": 3.21, "RPBE": 3.85}, {"member": "a divacancy whose 4 rim atoms each carry one H", "r²SCAN+rVV10": 2.53, "HSE06+rVV10": 2.76, "rev-vdW-DF2": 2.88, "RPBE": 3.02}, {"member": "a trivacancy", "note": "From above the atom relaxes as far as it does from below, so no barrier was found on the way in. What holds it back is the depth of its minimum. In r²SCAN+rVV10 the opening holds the atom 2.8 eV more tightly than the perfect sheet does, so getting away costs more than passing.", "r²SCAN+rVV10": 0.0}, {"member": "a four-atom hole (one C and its three neighbours)", "note": "Another proposed path gave no reliable top, and could be lower.", "r²SCAN+rVV10": 0.74, "HSE06+rVV10": 0.84, "rev-vdW-DF2": 1.34, "RPBE": 1.71}, {"member": "a four-atom hole (one C and its three neighbours) whose 6 rim atoms each carry one H", "r²SCAN+rVV10": 1.48, "HSE06+rVV10": 1.61, "rev-vdW-DF2": 1.56, "RPBE": 1.66}, {"member": "a six-atom hole (one ring)", "note": "From above the atom relaxes as far as it does from below, so no barrier was found on the way in. What holds it back is the depth of its minimum. In r²SCAN+rVV10 the opening holds the atom 3.5 eV more tightly than the perfect sheet does, so getting away costs more than passing.", "r²SCAN+rVV10": 0.0}, {"member": "a six-atom hole (one ring) whose 6 rim atoms are replaced by N", "note": "From above the atom relaxes as far as it does from below, so no barrier was found on the way in. What holds it back is the depth of its minimum. In r²SCAN+rVV10 the opening holds the atom 1.6 eV more tightly than the perfect sheet does, so getting away costs more than passing.", "r²SCAN+rVV10": 0.0}, {"member": "a six-atom hole (one ring) whose 6 rim atoms are replaced by O", "r²SCAN+rVV10": 0.45, "HSE06+rVV10": 0.49, "rev-vdW-DF2": 0.54, "RPBE": 0.84}, {"member": "a six-atom hole (one ring) whose 6 rim atoms each carry one F", "note": "A trap lies on the path, out of which the atom has to climb about 4.3 eV in r²SCAN+rVV10, more than the barrier from above.", "r²SCAN+rVV10": 2.9, "HSE06+rVV10": 3.42, "rev-vdW-DF2": 3.53, "RPBE": 4.19}, {"member": "a six-atom hole (one ring) whose 6 rim atoms each carry one H", "r²SCAN+rVV10": 1.94, "HSE06+rVV10": 2.18, "rev-vdW-DF2": 1.99, "RPBE": 2.1}], "agreement": {"margin": 0.1, "all methods": {"on_each_member's_sign": {"agree": 14, "disagree": 0, "too_close_to_tell": 1}, "on_each_pair's_order": {"agree": 99, "disagree": 2, "too_close_to_tell": 4}}, "HSE06+rVV10 against r²SCAN+rVV10": {"on_each_member's_sign": {"agree": 14, "disagree": 0, "too_close_to_tell": 1}, "on_each_pair's_order": {"agree": 102, "disagree": 0, "too_close_to_tell": 3}, "mean_difference": 0.273, "mean_absolute_difference_as_percent_of_the_mean_size": 9.8, "mean_absolute_difference_in_changes_between_members_as_percent_of_their_mean_size": 10.0}, "rev-vdW-DF2 against r²SCAN+rVV10": {"on_each_member's_sign": {"agree": 14, "disagree": 0, "too_close_to_tell": 1}, "on_each_pair's_order": {"agree": 102, "disagree": 1, "too_close_to_tell": 2}, "mean_difference": 0.285, "mean_absolute_difference_as_percent_of_the_mean_size": 10.1, "mean_absolute_difference_in_changes_between_members_as_percent_of_their_mean_size": 9.5}, "RPBE against r²SCAN+rVV10": {"on_each_member's_sign": {"agree": 14, "disagree": 0, "too_close_to_tell": 1}, "on_each_pair's_order": {"agree": 100, "disagree": 0, "too_close_to_tell": 5}, "mean_difference": 0.527, "mean_absolute_difference_as_percent_of_the_mean_size": 18.9, "mean_absolute_difference_in_changes_between_members_as_percent_of_their_mean_size": 16.8}}}, {"quantity": "the atom's binding energy in the deepest minimum that was found at the opening with the sheet's atoms in their places, from the free atom (positive where it binds), in eV", "methods_and_checks": ["Plane-wave PAW DFT in our DFT code, on a neutral, free-standing sheet. r²SCAN+rVV10 (in TaS₂ and NbS₂, rev-vdW-DF2) relaxed the minima and paths, which the learned potential PET-MAD-S 1.6 proposed, and the other functionals are single points at its structures. The barriers are unchecked, as we found no measured one for a metal's passage through a known opening. Against related measurements, mostly on supported sheets or bulk crystals, r²SCAN+rVV10 missed two of our marks. Taking a top under the free atom's energy plus 0.3 eV as passable, it gave 4 of 5 reported outcomes (3 of them inferred with DFT's help), but not the only one that was blocked, Au at bilayer silica. For K on graphene it gave a binding 46% (0.46 eV) stronger, and a height just over 7% lower, than those on graphite, against marks of 25% and 7%. It met our marks on 6 bond lengths in graphene's holes (1.2% off on average; 4 are EXAFS fits of N-doped carbon powders) and on adatoms' sites and magnetism (5 of 6 right, but not Co's site). The search can miss a lower path or minimum. A second one, with other random starts and twice the effort, moved 5 of 58 random cases' barriers by over 0.1 eV: one down by 0.4 eV (53%), and four up by 8 to 14%. Another learned potential led DFT to a barrier over 0.1 eV lower in 2 of 27 (by 4 to 5%), and to such a deeper minimum in 1 of 28 (by 7% of its binding). Cells about twice as large moved 10 barriers by 0.05 eV on average (1.5% of their mean, but 45% of the smallest), and their binding energies by up to 7%, though the cases that depend most on the k-mesh weren't among them. In 4 cases VASP, on the same structures, differed by up to 0.02 eV in the barrier (at most 8%) and up to 0.13 eV in the binding energy (29% of that one)."], "members": [{"member": "a 21.8° tilt boundary of pentagons and heptagons", "r²SCAN+rVV10": 0.15, "HSE06+rVV10": 0.15, "rev-vdW-DF2": 0.13, "RPBE": -0.09}, {"member": "a Stone–Wales defect", "r²SCAN+rVV10": 0.18, "HSE06+rVV10": 0.18, "rev-vdW-DF2": 0.17, "RPBE": -0.11}, {"member": "no defect", "r²SCAN+rVV10": 0.15, "HSE06+rVV10": 0.15, "rev-vdW-DF2": 0.13, "RPBE": -0.1}, {"member": "a single C vacancy", "r²SCAN+rVV10": 1.6, "HSE06+rVV10": 1.45, "rev-vdW-DF2": 1.24, "RPBE": 0.73}, {"member": "a single C vacancy whose 3 rim atoms are replaced by N", "r²SCAN+rVV10": 2.18, "HSE06+rVV10": 2.04, "rev-vdW-DF2": 1.57, "RPBE": 1.0}, {"member": "a divacancy", "r²SCAN+rVV10": 3.3, "HSE06+rVV10": 2.9, "rev-vdW-DF2": 2.22, "RPBE": 1.39}, {"member": "a divacancy rebuilt as three pentagons and three heptagons", "r²SCAN+rVV10": 0.15, "HSE06+rVV10": 0.16, "rev-vdW-DF2": 0.13, "RPBE": -0.11}, {"member": "a divacancy whose 4 rim atoms are replaced by N", "r²SCAN+rVV10": 4.18, "HSE06+rVV10": 4.07, "rev-vdW-DF2": 3.39, "RPBE": 2.57}, {"member": "a divacancy whose 4 rim atoms are replaced by N and O in turn", "r²SCAN+rVV10": 1.23, "HSE06+rVV10": 1.15, "rev-vdW-DF2": 0.48, "RPBE": -0.35}, {"member": "a divacancy whose 4 rim atoms are replaced by O", "r²SCAN+rVV10": 0.15, "HSE06+rVV10": 0.15, "rev-vdW-DF2": 0.13, "RPBE": -0.12}, {"member": "a divacancy whose 4 rim atoms each carry one H", "r²SCAN+rVV10": 0.18, "HSE06+rVV10": 0.18, "rev-vdW-DF2": 0.15, "RPBE": -0.11}, {"member": "a trivacancy", "r²SCAN+rVV10": 2.92, "HSE06+rVV10": 2.83, "rev-vdW-DF2": 2.0, "RPBE": 1.19}, {"member": "a four-atom hole (one C and its three neighbours)", "note": "Another proposed path gave no reliable top, and could be lower.", "r²SCAN+rVV10": 0.16, "HSE06+rVV10": 0.16, "rev-vdW-DF2": 0.13, "RPBE": -0.12}, {"member": "a four-atom hole (one C and its three neighbours) whose 6 rim atoms each carry one H", "r²SCAN+rVV10": 0.18, "HSE06+rVV10": 0.19, "rev-vdW-DF2": 0.16, "RPBE": -0.11}, {"member": "a six-atom hole (one ring)", "r²SCAN+rVV10": 3.62, "HSE06+rVV10": 3.75, "rev-vdW-DF2": 3.59, "RPBE": 3.09}, {"member": "a six-atom hole (one ring) whose 6 rim atoms are replaced by N", "r²SCAN+rVV10": 1.75, "HSE06+rVV10": 1.59, "rev-vdW-DF2": 1.33, "RPBE": 0.83}, {"member": "a six-atom hole (one ring) whose 6 rim atoms are replaced by O", "r²SCAN+rVV10": 0.16, "HSE06+rVV10": 0.17, "rev-vdW-DF2": 0.14, "RPBE": -0.09}, {"member": "a six-atom hole (one ring) whose 6 rim atoms each carry one F", "note": "In r²SCAN+rVV10 a minimum with an atom of the sheet out of its place lies 1.37 eV deeper. In r²SCAN+rVV10 a minimum away from the opening lies 0.06 eV deeper.", "r²SCAN+rVV10": 0.08, "HSE06+rVV10": 0.1, "rev-vdW-DF2": 0.08, "RPBE": -0.04}, {"member": "a six-atom hole (one ring) whose 6 rim atoms each carry one H", "r²SCAN+rVV10": 0.2, "HSE06+rVV10": 0.19, "rev-vdW-DF2": 0.15, "RPBE": -0.11}], "agreement": {"margin": 0.1, "all methods": {"on_each_member's_sign": {"agree": 7, "disagree": 8, "too_close_to_tell": 4}, "on_each_pair's_order": {"agree": 102, "disagree": 12, "too_close_to_tell": 57}}, "HSE06+rVV10 against r²SCAN+rVV10": {"on_each_member's_sign": {"agree": 18, "disagree": 0, "too_close_to_tell": 1}, "on_each_pair's_order": {"agree": 115, "disagree": 0, "too_close_to_tell": 56}, "mean_difference": -0.0505, "mean_absolute_difference_as_percent_of_the_mean_size": 5.9, "mean_absolute_difference_in_changes_between_members_as_percent_of_their_mean_size": 7.5}, "rev-vdW-DF2 against r²SCAN+rVV10": {"on_each_member's_sign": {"agree": 18, "disagree": 0, "too_close_to_tell": 1}, "on_each_pair's_order": {"agree": 114, "disagree": 1, "too_close_to_tell": 56}, "mean_difference": -0.274, "mean_absolute_difference_as_percent_of_the_mean_size": 23.1, "mean_absolute_difference_in_changes_between_members_as_percent_of_their_mean_size": 25.7}, "RPBE against r²SCAN+rVV10": {"on_each_member's_sign": {"agree": 7, "disagree": 8, "too_close_to_tell": 4}, "on_each_pair's_order": {"agree": 103, "disagree": 12, "too_close_to_tell": 56}, "mean_difference": -0.694, "mean_absolute_difference_as_percent_of_the_mean_size": 58.5, "mean_absolute_difference_in_changes_between_members_as_percent_of_their_mean_size": 43.6}}}]}